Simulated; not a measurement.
{"material": "amorphous SiO₂/largely crystalline HfO₂ with an oxide layer of 50% Nb and 50% Tm", "family": "dipole layers between amorphous silica and largely crystalline hafnia", "design": {"dopant": "Tm", "codopant": "Nb", "share": 50}, "added_cations_1e14_per_cm2": {"Nb": 3.63, "Tm": 3.63}, "method": "Learned potentials made this structure. NEP89 quenched the two films, and PET-MAD relaxed them, and then, with every mass set to 25 u, melted the middle of the stack at 5000 K, held it at 3200 K for 4.5 ps, cooled it to 1400 K in 9 ps and then to 100 K, and relaxed it. r²SCAN in our DFT code at 500 eV (PAW, Γ point, dipole correction) then relaxed it for up to 12 steps, towards 0.12 eV/Å. Atoms tagged 0 stayed where the potentials put them, and those tagged 2 moved as one body. The undoped stacks' and crystalline oxides' values were calculated beforehand in our DFT code, with the same PAW files. A threshold shift is the vacuum step of a blank, which is the same stack with a layer of HfO₂, less this stack's. The learned potential is poor for open 4f shells, so it melted Lu in place of Tm, and only the DFT relaxation tells the two apart. There Tm is trivalent, with its 4f electrons held in the core, so their levels are left out of the gap.", "check_against_measurements": "This method missed its check: for six elements, differences between mean shifts were 0.32 V off, where 0.25 was allowed and predicting no change gives 0.44. That supports a large change's direction, and not its size. The other quantities are unchecked. No measured shift was compared for Nb. No measured shift was compared for Tm.", "limits": "There is no silicon channel, gate metal or fixed charge, and the layer was put at the interface by hand. The potentials have no explicit long-range electrostatics. PET-MAD's energies favour large dipoles more than r²SCAN's do, so it probably exaggerates differences between layers. The slab's free faces can set its gap. The melt's height is fixed by an assumed volume for each oxide, which the added thickness mostly repeats.", "note": "This is one small glass. Its step scatters from glass to glass by 0.6 to 1.2 V, depending on the layer, so only the mean of many is a prediction. A state's shares are as our DFT code divides it among the atoms, and another division would give other shares.", "caution": "Some of these results are doubtful; see the notes after them.", "zero_of_the_shifts": "The blank only adds HfO₂ to HfO₂, which should shift nothing, yet its vacuum step lies 0.26 ± 0.05 V from that of the stack with no layer, for an unknown cause. So the zero of these shifts is unsure by about that much, and those from the blank were mostly more negative than the measured ones. This layer's mean shift is negative from the blank and positive from the stack with no layer, so the calculation doesn't show which way it moves a threshold.", "threshold_shift_of_all_cells_V": {"mean": -0.153, "standard_error": 0.073, "cells": 128, "mean_from_the_stack_with_no_layer": 0.112}, "r2SCAN": {"vacuum_step_hafnia_less_silica_eV": -2.119, "slab_gap_eV": 3.44, "highest_filled_state_shares": {"Si": 0.03, "O": 0.95, "Hf": 0.01, "Tm": 0.0, "Nb": 0.0}, "lowest_empty_state_shares": {"Si": 0.0, "O": 0.32, "Hf": 0.07, "Tm": 0.0, "Nb": 0.6}, "threshold_shift_V": 0.514, "largest_force_left_eV_per_angstrom": 0.912, "dopants": {"Nb": {"effective_coordination_number": 5.0, "oxygen_bond_angstrom": 1.93, "share_of_its_oxygens_on_Si": 0.1, "share_of_its_oxygens_on_Hf": 0.8}, "Tm": {"effective_coordination_number": 5.96, "oxygen_bond_angstrom": 2.255, "share_of_its_oxygens_on_Si": 0.23, "share_of_its_oxygens_on_Hf": 0.77}}, "Si_O_Si_bridges": 44, "oxygens_on_one_Si": 8, "O_O_bonds": 0}, "structure_from_the_learned_potentials": {"cell_angstrom": [10.5, 10.5, 29.0], "elements": "Si Si O O Si O O Si O Si Si Si O O O O Si Si O O O O Si O O O O O Si O Si O O O O O Si O Si O Si O O O O O O O O O Si O Si Si Si Si O Si O O O O O Si Si O O O O O O Si O Hf O Hf O O O O O O O O O Hf O Hf Hf O O O O O O Hf Hf O Hf Hf O O O O O O Hf Hf O Hf Hf Hf O O Hf O Hf O O Hf O Hf O O Hf Hf O Hf O O O O O O Hf O O O O Hf O Hf O O O Tm O O O O O Nb O Nb O O O O O Tm O O Tm Tm Nb Nb O O", "tags": "011000010001101000101101010110100101011010111000000101110001111011010101222121111121211212211212111121122221112122212222222212112221112211221111111111111111111111111111", "positions_angstrom": [[4.136, 7.156, 6.215], [7.942, 0.22, 12.535], [7.795, 3.607, 11.206], [8.192, 3.64, 8.533], [0.783, 10.255, 5.867], [3.46, 0.611, 8.899], [5.888, 6.121, 8.433], [3.728, 6.531, 11.395], [10.328, 5.417, 7.812], [1.398, 2.364, 6.36], [1.23, 7.497, 5.786], [5.906, 9.341, 14.604], [8.615, 9.596, 11.493], [1.045, 3.868, 5.936], [2.901, 2.629, 10.325], [9.166, 0.664, 8.732], [3.33, 0.616, 7.291], [4.938, 7.411, 8.83], [1.229, 4.376, 16.543], [4.761, 0.127, 6.752], [1.021, 1.934, 14.52], [9.904, 7.178, 11.852], [5.347, 4.935, 7.411], [2.956, 0.001, 11.455], [4.253, 4.158, 8.32], [6.952, 9.92, 13.551], [7.31, 9.97, 6.968], [1.1, 6.306, 9.897], [9.771, 8.537, 10.949], [4.71, 5.647, 6.096], [8.817, 3.827, 10.003], [0.608, 2.029, 7.741], [0.932, 1.259, 5.231], [1.073, 0.781, 9.92], [3.703, 7.352, 7.774], [3.485, 5.121, 10.642], [5.804, 9.42, 7.036], [5.368, 3.141, 10.557], [0.107, 5.856, 11.163], [8.168, 1.87, 6.586], [10.441, 1.568, 9.132], [9.794, 10.191, 6.463], [5.404, 5.7, 15.193], [6.914, 1.244, 11.751], [2.605, 7.664, 11.731], [0.265, 6.257, 5.342], [1.03, 7.616, 7.415], [5.348, 8.243, 5.968], [2.071, 10.156, 6.885], [5.714, 8.797, 8.54], [7.937, 3.423, 6.96], [10.024, 2.761, 10.11], [8.584, 0.428, 7.21], [2.628, 1.03, 10.201], [4.013, 3.77, 9.922], [2.093, 9.18, 11.983], [6.418, 3.913, 6.783], [10.377, 4.962, 6.249], [2.784, 7.264, 5.358], [4.697, 7.374, 10.412], [0.648, 9.304, 11.334], [9.362, 5.292, 10.276], [9.544, 3.88, 15.21], [0.256, 6.779, 8.58], [6.494, 2.82, 11.686], [5.098, 8.15, 13.896], [2.973, 2.084, 6.662], [9.773, 7.977, 9.36], [0.846, 8.879, 5.016], [0.776, 4.851, 12.185], [8.918, 4.305, 6.005], [4.508, 6.708, 14.31], [3.556, 0.195, 23.92], [10.176, 7.193, 22.457], [6.042, 1.943, 22.157], [0.711, 7.574, 18.882], [6.04, 5.442, 22.164], [4.802, 7.118, 20.385], [2.399, 4.631, 18.711], [9.984, 5.325, 18.34], [7.356, 3.677, 20.093], [0.489, 6.258, 14.657], [0.791, 8.941, 22.164], [5.615, 1.929, 18.516], [0.789, 5.444, 22.17], [8.457, 9.179, 19.838], [8.527, 7.019, 16.628], [2.263, 1.944, 23.549], [3.145, 5.17, 16.635], [8.805, 3.692, 23.925], [8.766, 1.948, 21.961], [1.794, 9.294, 19.237], [9.838, 0.271, 20.231], [3.518, 1.95, 21.965], [8.248, 2.454, 17.945], [10.176, 3.693, 22.454], [8.369, 1.889, 19.956], [2.361, 6.97, 19.885], [3.844, 1.893, 19.642], [0.677, 3.506, 18.468], [6.041, 8.942, 22.162], [9.937, 7.229, 20.333], [10.006, 3.539, 20.179], [3.517, 8.941, 21.968], [3.554, 3.692, 23.923], [8.763, 5.442, 21.968], [2.262, 5.442, 23.554], [1.433, 0.371, 18.003], [3.409, 0.756, 17.876], [3.676, 8.768, 19.83], [2.262, 8.941, 23.552], [9.638, 1.858, 15.2], [8.805, 0.195, 23.915], [8.803, 7.193, 23.927], [7.511, 8.941, 23.55], [4.541, 3.722, 16.814], [10.179, 0.193, 22.448], [6.364, 3.692, 23.975], [3.513, 5.442, 21.967], [7.513, 1.944, 23.545], [3.553, 7.192, 23.922], [4.929, 0.193, 22.45], [6.366, 0.195, 23.975], [1.113, 3.691, 23.981], [8.437, 5.348, 19.795], [7.511, 5.441, 23.552], [1.847, 2.038, 19.343], [9.943, 5.634, 16.25], [1.116, 0.194, 23.975], [1.113, 7.195, 23.984], [6.363, 7.193, 23.977], [6.031, 3.476, 13.101], [6.735, 8.718, 15.866], [7.28, 0.261, 20.132], [4.925, 3.692, 22.45], [8.765, 8.939, 21.967], [4.473, 3.792, 20.255], [4.72, 8.666, 18.161], [0.791, 1.945, 22.162], [4.926, 7.191, 22.451], [4.442, 0.117, 20.32], [1.351, 8.047, 15.188], [7.362, 9.237, 18.098], [6.667, 2.922, 15.778], [2.085, 9.322, 13.628], [5.527, 10.44, 17.447], [9.905, 9.074, 18.117], [8.962, 1.102, 13.453], [1.751, 9.857, 16.27], [4.844, 10.315, 15.362], [3.204, 6.988, 15.311], [3.731, 5.538, 19.805], [7.14, 5.091, 17.952], [6.618, 3.316, 17.625], [3.18, 4.402, 14.732], [4.458, 6.001, 18.117], [9.99, 8.798, 15.185], [7.52, 7.142, 19.614], [0.264, 1.865, 17.253], [6.42, 7.179, 17.739], [8.541, 0.395, 16.143], [4.144, 2.079, 14.338], [1.147, 4.155, 14.09], [2.734, 0.572, 14.764], [5.051, 3.562, 14.752], [8.683, 9.071, 16.484], [4.246, 6.056, 12.848], [1.099, 7.033, 17.003]]}, "structure_after_r2SCAN": {"cell_angstrom": [10.5, 10.5, 29.0], "elements": "Si Si O O Si O O Si O Si Si Si O O O O Si Si O O O O Si O O O O O Si O Si O O O O O Si O Si O Si O O O O O O O O O Si O Si Si Si Si O Si O O O O O Si Si O O O O O O Si O Hf O Hf O O O O O O O O O Hf O Hf Hf O O O O O O Hf Hf O Hf Hf O O O O O O Hf Hf O Hf Hf Hf O O Hf O Hf O O Hf O Hf O O Hf Hf O Hf O O O O O O Hf O O O O Hf O Hf O O O Tm O O O O O Nb O Nb O O O O O Tm O O Tm Tm Nb Nb O O", "tags": "011000010001101000101101010110100101011010111000000101110001111011010101222121111121211212211212111121122221112122212222222212112221112211221111111111111111111111111111", "positions_angstrom": [[4.136, 7.156, 6.215], [7.882, 0.051, 12.322], [7.804, 3.554, 11.188], [8.192, 3.64, 8.533], [0.783, 10.255, 5.867], [3.46, 0.611, 8.899], [5.888, 6.121, 8.433], [3.789, 6.432, 11.385], [10.328, 5.417, 7.812], [1.398, 2.364, 6.36], [1.23, 7.497, 5.786], [5.911, 9.223, 14.461], [8.581, 9.364, 11.418], [1.045, 3.868, 5.936], [2.948, 2.542, 10.408], [9.166, 0.664, 8.732], [3.33, 0.616, 7.291], [4.938, 7.411, 8.83], [1.24, 3.833, 16.26], [4.761, 0.127, 6.752], [1.084, 1.486, 14.475], [10.026, 7.037, 11.857], [5.347, 4.935, 7.411], [2.982, -0.149, 11.409], [4.253, 4.158, 8.32], [6.759, 9.913, 13.311], [7.31, 9.97, 6.968], [1.159, 6.269, 9.844], [9.836, 8.403, 10.979], [4.71, 5.647, 6.096], [8.834, 3.789, 9.991], [0.608, 2.029, 7.741], [0.932, 1.259, 5.231], [1.073, 0.725, 9.935], [3.703, 7.352, 7.774], [3.553, 5.015, 10.651], [5.804, 9.42, 7.036], [5.453, 2.976, 10.264], [0.194, 5.745, 11.092], [8.168, 1.87, 6.586], [10.463, 1.536, 9.13], [9.794, 10.191, 6.463], [5.489, 5.719, 15.204], [6.999, 1.088, 11.406], [2.624, 7.504, 11.807], [0.265, 6.257, 5.342], [1.03, 7.616, 7.415], [5.348, 8.243, 5.968], [2.071, 10.156, 6.885], [5.714, 8.797, 8.54], [7.937, 3.423, 6.96], [10.034, 2.721, 10.111], [8.584, 0.428, 7.21], [2.637, 0.942, 10.224], [4.036, 3.677, 9.882], [2.15, 9.063, 12.033], [6.418, 3.913, 6.783], [10.377, 4.962, 6.249], [2.784, 7.264, 5.358], [4.668, 7.357, 10.399], [0.676, 9.212, 11.422], [9.392, 5.247, 10.257], [9.556, 3.431, 14.906], [0.256, 6.779, 8.58], [6.518, 2.638, 11.431], [4.821, 8.202, 13.81], [2.973, 2.084, 6.662], [9.8, 7.922, 9.381], [0.846, 8.879, 5.016], [0.869, 4.633, 11.979], [8.918, 4.305, 6.005], [4.588, 6.616, 14.216], [3.47, -0.341, 23.544], [10.09, 6.657, 22.081], [5.956, 1.408, 21.781], [0.689, 7.003, 18.562], [5.954, 4.907, 21.788], [4.755, 6.595, 20.038], [2.372, 4.069, 18.457], [9.976, 4.854, 18.04], [7.27, 3.133, 19.713], [0.603, 5.764, 14.44], [0.704, 8.405, 21.789], [5.294, 1.572, 18.174], [0.702, 4.908, 21.794], [8.371, 8.481, 19.412], [8.538, 6.462, 16.311], [2.177, 1.408, 23.173], [3.006, 4.884, 16.32], [8.718, 3.156, 23.55], [8.679, 1.413, 21.585], [1.735, 8.742, 18.934], [9.848, -0.217, 19.725], [3.432, 1.414, 21.589], [7.842, 1.694, 17.55], [10.089, 3.157, 22.078], [8.29, 1.385, 19.534], [2.305, 6.425, 19.593], [3.589, 1.413, 19.285], [0.639, 3.042, 18.192], [5.954, 8.406, 21.786], [9.839, 6.725, 19.982], [9.851, 3.039, 19.824], [3.43, 8.405, 21.592], [3.468, 3.157, 23.547], [8.676, 4.906, 21.593], [2.176, 4.906, 23.178], [0.958, -0.152, 17.987], [2.982, 0.474, 17.47], [3.605, 8.215, 19.456], [2.176, 8.406, 23.176], [9.692, 1.428, 15.008], [8.718, -0.34, 23.54], [8.717, 6.657, 23.551], [7.425, 8.406, 23.174], [4.446, 3.364, 16.454], [10.093, -0.342, 22.072], [6.277, 3.156, 23.599], [3.427, 4.906, 21.591], [7.427, 1.408, 23.17], [3.467, 6.656, 23.546], [4.842, -0.342, 22.075], [6.279, -0.341, 23.599], [1.027, 3.156, 23.605], [8.336, 4.833, 19.412], [7.425, 4.906, 23.176], [1.585, 1.53, 19.213], [9.97, 5.135, 15.914], [1.03, -0.342, 23.599], [1.027, 6.659, 23.609], [6.277, 6.658, 23.602], [5.86, 3.156, 12.822], [6.916, 8.183, 15.274], [7.221, -0.31, 19.642], [4.839, 3.157, 22.074], [8.679, 8.403, 21.591], [4.404, 3.265, 19.94], [4.668, 8.186, 17.818], [0.705, 1.409, 21.786], [4.84, 6.655, 22.075], [4.361, -0.386, 19.841], [1.347, 7.694, 14.937], [7.339, 8.598, 17.656], [6.564, 2.605, 15.403], [2.172, 9.165, 13.678], [5.744, 10.017, 17.681], [9.829, 8.454, 17.838], [8.941, 0.861, 13.236], [1.393, 9.297, 16.215], [5.14, 10.172, 15.546], [3.173, 6.681, 15.086], [3.698, 5.011, 19.483], [7.107, 4.579, 17.616], [6.395, 2.873, 17.247], [3.201, 4.152, 14.403], [4.375, 5.527, 17.798], [9.928, 8.167, 14.688], [7.43, 6.618, 19.252], [0.011, 1.445, 17.111], [6.326, 6.615, 17.113], [8.719, -0.177, 15.854], [4.014, 1.643, 14.086], [1.18, 3.686, 13.786], [2.82, 0.228, 15.261], [4.896, 3.133, 14.444], [8.705, 8.49, 16.022], [4.499, 5.939, 12.75], [1.26, 6.45, 16.748]]}, "notes_on_the_results": {"known_limit": "Where our DFT code holds a lanthanide's 4f shell in the core, it uses pslibrary's PAW files with an added f projector. That projector was set by agreement with VASP, so a repeat in VASP isn't wholly independent. "}, "run_times": ["melt and quench of 2 cells with the learned potential PET-MAD, 64 runs (168 atoms): 2,195 to 6,364 s each on 4 vCPUs (AMD EPYC, Intel Xeon).", "r²SCAN relaxation in our DFT code, 128 runs (168 atoms): 156 to 834 s each on 16 vCPUs (AMD EPYC, Intel Xeon).", "HSE06 single point in our DFT code, 4 runs (168 atoms): 662 to 961 s each on 16 vCPUs (AMD EPYC)."]}